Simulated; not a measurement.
{"what": "the N 1s XPS line, atom by atom", "series": ["the N 1s line in this stack, by the atom's bonds and depth, with typical atoms of the commonest and the most unlike bondings", "the N 1s line of N in each bonding at an interface, from that of the TaN electrode there, by the stack"], "stack": "monoclinic HfO₂(001) between TaN(001) electrodes", "model": "The clean cell has 310 atoms and an area of 132 Å², with sides of 11.5 and 11.6 Å. It repeats the electrode and the oxide with no vacuum, so it's a shorted capacitor with two interfaces, whose outer planes of metal are 19.0 Å apart. The electrode is 5 atomic planes of stoichiometric rock-salt TaN(001). It's strained by +3.4% and +2.0% in the plane, to fit the oxide, which has r²SCAN's lattice. The oxide has its exact formula, with no further oxygen for the electrode. From interface 1 to 2, its planes of 10 cations have 12, 18, 20, 20, 20, 19 and 11 O atoms before, between and after them. The electrode has drawn O outwards, so that the oxide's outer layers are rebuilt and have O vacancies of their own. The learned potential PET-MAD annealed its faces from 2200 K, with springs that kept the electrode whole and the layers from mixing. r²SCAN took the lowest of 2 such stacks, tried 28 local disturbances on it (none of the last round lowered it by over 0.06 eV), and relaxed its atoms and period. It is one model, and a real interface has many structures. ", "method": "XPS binding energies by ΔSCF in VASP 6.6.1, with plane waves to 420 eV and PAW potentials, in the meta-GGA r²SCAN, the meta-GGA LAK and the GGA PBEsol, each self-consistent. A binding energy is the total energy with one core electron taken from one atom, less the ground state's, with the atoms held. The valence electrons relax about the hole. The hole is spherical and has no spin, and the other core electrons are frozen, so there are no multiplets, spin–orbit splittings, satellites or widths. The structures were relaxed beforehand in our DFT code's r²SCAN. The runs have the one k-point (¼, ¼, 0), 0.2 eV of Gaussian smearing and no spin. The electron goes to the Fermi level, so the cell stays neutral. The hole's periodic images are removed by this study's own model of a Gaussian charge between grounded plates, with the oxide's calculated optical permittivity. The metal's electrons screen the hole, partly on its own atom, whose gain is counted in the bands within about 1 eV of the Fermi level. Holes are made only in the metal and within about 5.5 Å of it, since in so small a cell a further one and its images can pull the oxide's conduction band down to the Fermi level. The PAW files are Hf_sv_GW, N, O and Ta_sv_GW. Where mixing didn't settle, a run went on by direct minimisation, and any error from FEXCP is that first try's.", "known_errors": "Against measurements, this study's HSE06 values (r²SCAN's at metals) were off on average by 0.32 eV (28.4%) in 55 shifts of atoms at interfaces or defects (with the right sign in 50 of the 51 of 0.3 eV or more), 0.33 eV (12.1%) in 16 shifts between layers (with the right sign in 16 of the 16 of 0.3 eV or more) and 0.42 eV (42% of a typical shift of 1 eV) in 38 lines counted from another element's or from a metal's Fermi level. Our marks are 25% with nine right signs in ten for each of the first two groups, and 0.5 eV for the third. By those, the first misses. Without GeO₂'s values, whose miss led us to change Ge's PAW file, the first group was 0.29 eV (26.6%) off, and the first misses. 49 more measured values have no calculated one. A measured peak's assignment to a bonding is itself often inferred, and some were measured on another shell, as Ga's and Ge's 3d. As a test of the frozen core, HSE06's shifts between gas molecules were set against all-electron ΔSCF in PySCF: N 1s was, on average over 5 shifts, 0.07 eV (2%) off. The oxide's binding energies include this model's interface dipole, and are probably too high: against 18 measurements, such stacks' barriers for electrons in our DFT code's HSE06 were 0.8 eV off on average (25%) with oxidised interfaces and 1.3 eV (42%) with stoichiometric ones, mostly too low. In r²SCAN, in two stacks on Ru, a 4 × 4 mesh of k-points lowered the metal's line by 0.12 to 0.13 eV, which can be most of a metal atom's shift, and six of the oxide's by up to 0.06 eV (6% of a shift of 1 eV). In four stacks, twice the area moved eight of the oxide's lines by −0.07 to +0.12 eV. It raised most those whose hole draws part of an electron into the oxide, as happens where the barrier is low. ", "conventions": "A shift is positive where the binding energy is higher, and counts from a layer's mean line in the clean stack: N 1s from that of the electrode. A mean line is that of the layer's regular inner atoms, with their mean initial state and the mean screening of up to three of them. In the oxide they are those 3 to 5.5 Å from the metal, which screens them more than it would a thick film, and so unevenly that this zero is uncertain by a few tenths of an eV. A shift's initial-state part is that of the core's Kohn–Sham level in the ground state, and its final-state part is the rest, which comes from how the hole is screened. Each binding energy is calculated as a difference from the same line in a gas, and put on an absolute scale by the measured N 1s at 405.56 eV in NH₃ (as given in Huang, J. Chem. Theory Comput., 20, 7990, 2024). A shift uses no measured value. Bader charges are our DFT code's, in r²SCAN, without the hole. Atoms keep their numbers in the clean stack. A depth counts from the plane that divides two layers, which an interface's own atoms can lie on either side of.", "mean_lines": [{"line": "N 1s", "layer": "electrode", "inner_atoms": 13, "of_which_a_hole_counts_in_the_mean": 1, "shift_eV": "the zero", "N 1s binding energy from the Fermi level, eV": {"r²SCAN": 397.71, "LAK": 397.64, "PBEsol": 398.01}, "standard_deviation_of_their_initial_state_shifts_in_PBEsol_eV": 0.23}], "atoms_with_a_hole": [{"atom": "N84", "place": "2.2 Å into the electrode from the electrode's outer plane at interface 1", "bonds_angstrom": {"Ta118": 2.123, "Ta66": 2.174, "Ta88": 2.179, "Ta95": 2.275, "Ta87": 2.298, "Ta96": 2.4}, "bader_charge": -1.78, "N 1s shift, eV": {"r²SCAN": 0.35, "LAK": 0.36, "PBEsol": 0.34}, "parts_of_PBEsol's_shift_eV": {"initial_state": 0.28, "final_state": 0.06}, "N 1s binding energy from the Fermi level, eV": {"r²SCAN": 398.06, "LAK": 398.0, "PBEsol": 398.35}}, {"atom": "N121", "place": "in the electrode's outer plane at interface 1", "bonds_angstrom": {"Ta129": 2.055, "Ta101": 2.155, "Ta125": 2.195, "Ta124": 2.204}, "bader_charge": -1.65, "N 1s shift, eV": {"r²SCAN": -0.59, "LAK": -0.59, "PBEsol": -0.62}, "parts_of_PBEsol's_shift_eV": {"initial_state": -0.59, "final_state": -0.03}, "N 1s binding energy from the Fermi level, eV": {"r²SCAN": 397.11, "LAK": 397.05, "PBEsol": 397.39}}, {"atom": "N111", "place": "in the electrode's outer plane at interface 1", "bonds_angstrom": {"Ta123": 2.179, "Ta93": 2.251, "Hf144": 2.268, "Ta116": 2.276, "Ta130": 2.32}, "bader_charge": -1.8, "N 1s shift, eV": {"r²SCAN": -0.31, "LAK": -0.32, "PBEsol": -0.32}, "parts_of_PBEsol's_shift_eV": {"initial_state": -0.3, "final_state": -0.02}, "N 1s binding energy from the Fermi level, eV": {"r²SCAN": 397.4, "LAK": 397.32, "PBEsol": 397.68}}, {"atom": "N9", "place": "in the electrode's outer plane at interface 2", "bonds_angstrom": {"Hf296": 2.197, "Ta14": 2.248, "Ta43": 2.249, "Ta20": 2.25, "Ta13": 2.285, "Ta21": 2.395}, "bader_charge": -1.8, "N 1s shift, eV": {"r²SCAN": 0.26, "LAK": 0.24, "PBEsol": 0.25}, "parts_of_PBEsol's_shift_eV": {"initial_state": 0.19, "final_state": 0.06}, "N 1s binding energy from the Fermi level, eV": {"r²SCAN": 397.96, "LAK": 397.88, "PBEsol": 398.26}}, {"atom": "N17", "place": "in the electrode's outer plane at interface 2", "bonds_angstrom": {"Ta20": 2.121, "Ta25": 2.131, "Ta49": 2.212, "Ta24": 2.289, "Ta21": 2.324}, "bader_charge": -1.76, "N 1s shift, eV": {"r²SCAN": 0.05, "LAK": 0.06, "PBEsol": 0.0}, "parts_of_PBEsol's_shift_eV": {"initial_state": 0.04, "final_state": -0.04}, "N 1s binding energy from the Fermi level, eV": {"r²SCAN": 397.76, "LAK": 397.69, "PBEsol": 398.01}}, {"atom": "N8", "place": "in the electrode's outer plane at interface 2", "bonds_angstrom": {"Ta12": 2.165, "Ta42": 2.184, "Ta19": 2.21, "Ta20": 2.24, "Ta13": 2.382}, "bader_charge": -1.72, "N 1s shift, eV": {"r²SCAN": -0.34, "LAK": -0.35, "PBEsol": -0.34}, "parts_of_PBEsol's_shift_eV": {"initial_state": -0.35, "final_state": 0.01}, "N 1s binding energy from the Fermi level, eV": {"r²SCAN": 397.36, "LAK": 397.29, "PBEsol": 397.67}}, {"atom": "N63", "place": "4.2 Å into the electrode from the electrode's outer plane at interface 2", "bonds_angstrom": {"Ta57": 2.18, "Ta67": 2.193, "Ta45": 2.225, "Ta97": 2.229, "Ta78": 2.333, "Ta74": 2.448}, "bader_charge": -1.8, "N 1s shift, eV": {"r²SCAN": 0.05, "LAK": 0.06, "PBEsol": 0.05}, "parts_of_PBEsol's_shift_eV": {"initial_state": 0.05, "final_state": 0.0}, "N 1s binding energy from the Fermi level, eV": {"r²SCAN": 397.76, "LAK": 397.69, "PBEsol": 398.06}}, {"atom": "N60", "place": "4.3 Å into the electrode from the electrode's outer plane at interface 2", "bonds_angstrom": {"Ta65": 2.03, "Ta64": 2.11, "Ta42": 2.111, "Ta94": 2.116, "Ta72": 2.149}, "bader_charge": -1.68, "N 1s shift, eV": {"r²SCAN": -0.29, "LAK": -0.29, "PBEsol": -0.3}, "parts_of_PBEsol's_shift_eV": {"initial_state": -0.55, "final_state": 0.25}, "N 1s binding energy from the Fermi level, eV": {"r²SCAN": 397.42, "LAK": 397.34, "PBEsol": 397.71}}], "agreement_of_the_functionals_on_those_shifts": {"margin": 0.1, "all methods": {"on_each_atom's_sign": {"agree": 6, "disagree": 0, "too_close_to_tell": 2}, "on_each_pair's_order": {"agree": 23, "disagree": 0, "too_close_to_tell": 5}}, "LAK against r²SCAN": {"on_each_atom's_sign": {"agree": 6, "disagree": 0, "too_close_to_tell": 2}, "on_each_pair's_order": {"agree": 23, "disagree": 0, "too_close_to_tell": 5}, "mean_difference": -0.00125, "mean_absolute_difference_as_percent_of_the_mean_size": 3.1, "mean_absolute_difference_in_changes_between_atoms_as_percent_of_their_mean_size": 3.4}, "PBEsol against r²SCAN": {"on_each_atom's_sign": {"agree": 6, "disagree": 0, "too_close_to_tell": 2}, "on_each_pair's_order": {"agree": 23, "disagree": 0, "too_close_to_tell": 5}, "mean_difference": -0.015, "mean_absolute_difference_as_percent_of_the_mean_size": 5.4, "mean_absolute_difference_in_changes_between_atoms_as_percent_of_their_mean_size": 4.5}}, "PBEsol's initial-state shifts of all the N atoms, with no hole": [{"layer": "electrode", "bonded_to": "four Ta and one Hf", "atoms": 1, "mean_eV": -0.3}, {"layer": "electrode", "bonded_to": "five Ta and one Hf", "atoms": 7, "mean_eV": 0.07, "range_eV": [-0.3, 0.35]}, {"layer": "electrode", "bonded_to": "four Ta", "atoms": 1, "mean_eV": -0.59}, {"layer": "electrode", "bonded_to": "five Ta", "atoms": 21, "mean_eV": -0.2, "range_eV": [-0.57, 0.45]}, {"layer": "electrode", "bonded_to": "six Ta", "atoms": 35, "mean_eV": 0.19, "range_eV": [-0.32, 0.55]}], "median minutes for one hole on 32 CPUs, with each functional starting from the last one's orbitals": {"PBEsol": 14.9, "r²SCAN": 6.6, "LAK": 9.5}, "run_times": ["single points of the ground state in VASP, in PBEsol, then r²SCAN, then LAK (310 atoms): 1,639 s on 32 vCPUs (AMD EPYC).", "single points with a core hole in VASP, in PBEsol, then r²SCAN, then LAK, 8 runs (310 atoms): 1,206 to 3,888 s each on 32 vCPUs (AMD EPYC, Intel Xeon)."]}